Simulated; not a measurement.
{"formula": "K2CeTa5O15", "space_group": "P4/mbm", "property": "electric field gradients and quadrupole couplings", "method": {"name": "r²SCAN+U (U = 1 eV on Ce)", "program": "dft", "known_error": "In our tests on 74 crystals, none a known magnet or with a U, 83 quadrupole couplings lay typically 10% from the measured ones, but small ones can be far off, and in four salts with nearly degenerate d orbitals Fe's Mössbauer splittings were mostly 1.6 to 3 times too large."}, "notes": ["The gradients are for atoms at rest. Vzz is the tensor's principal value of largest size. A coupling is the size of eQVzz/h, for the isotope's tabulated quadrupole moment Q (Stone, IAEA, INDC(NDS)-0833, 2021). A site's number counts its element's sites in the structure's order.", "Spin–orbit coupling is left out, which can move the gradients at and beside Ce and Ta. In our tests it moved some heavy elements' by next to nothing, and Bi's in Bi₂Se₃ by over half.", "The gradients are those of the magnetic state, whose order, uneven filling of the orbitals or slight distortion can give a site a gradient or an asymmetry that the structure's symmetry forbids. Where it makes a site's atoms differ, the largest is given. An NQR line leaves out the hyperfine field of that order, which would split it.", "The remaining notes are on the crystal's structure and ground state.", "In our tests on UO₂, CeO₂ and CeF₃, the gap in r²SCAN+U was about 1 to 3 eV too narrow (against the measured gaps in Chen and Kaltsoyannis, J. Phys. Chem. C 126, 11426, 2022; Lukens et al., Chemical Science, 2023; and Itoh et al., Journal of Luminescence, 2009).", "r²SCAN+U can choose the wrong magnetic order, or give one to a crystal that really has none."], "caution": "Some of these results are doubtful; see the notes after them.", "values": {"sites": {"K": {"Vzz_1e21_V_per_m2": 1.68, "asymmetry": 0.42, "Vzz_axis": "at right angles to c", "isotope": "39K", "quadrupole_coupling_size_MHz": 2.45, "highest_NQR_line_MHz": 1.26}, "Ce": {"Vzz_1e21_V_per_m2": null}, "Ta1": {"Vzz_1e21_V_per_m2": -12.8, "asymmetry": 0.03, "isotope": "181Ta", "quadrupole_coupling_size_MHz": 978, "highest_NQR_line_MHz": 210}, "Ta2": {"Vzz_1e21_V_per_m2": -5.43, "asymmetry": 0.49, "isotope": "181Ta", "quadrupole_coupling_size_MHz": 416, "highest_NQR_line_MHz": 87.0}, "O1": {"Vzz_1e21_V_per_m2": -1.17, "asymmetry": 0.94, "isotope": "17O", "quadrupole_coupling_size_MHz": 0.726, "highest_NQR_line_MHz": 0.194}, "O2": {"Vzz_1e21_V_per_m2": 1.41, "asymmetry": 0.49, "isotope": "17O", "quadrupole_coupling_size_MHz": 0.872, "highest_NQR_line_MHz": 0.251}, "O3": {"Vzz_1e21_V_per_m2": 2.27, "asymmetry": 0.76, "isotope": "17O", "quadrupole_coupling_size_MHz": 1.41, "highest_NQR_line_MHz": 0.388}, "O4": {"Vzz_1e21_V_per_m2": 1.54, "asymmetry": 0.16, "isotope": "17O", "quadrupole_coupling_size_MHz": 0.952, "highest_NQR_line_MHz": 0.284}, "O5": {"Vzz_1e21_V_per_m2": 2.09, "asymmetry": 0.13, "isotope": "17O", "quadrupole_coupling_size_MHz": 1.29, "highest_NQR_line_MHz": 0.386}}}, "structure": {"cell": {"a": 12.591, "c": 3.918}, "sites": [["K", "4g", 0.1695, 0.6695, 0], ["Ce", "2a", 0, 0, 0], ["Ta", "2c", 0, 0.5, 0.5], ["Ta", "8j", 0.0766, 0.2139, 0.5], ["O", "2d", 0, 0.5, 0], ["O", "4h", 0.2835, 0.7835, 0.5], ["O", "8i", 0.0776, 0.1937, 0], ["O", "8j", 0.0019, 0.6573, 0.5], ["O", "8j", 0.0611, 0.8672, 0.5]], "relaxed_in": "r²SCAN+U (U = 1 eV on Ce)", "starting_structure": "a calculated one from the Materials Project"}, "ground_state": {"method": "r²SCAN+U", "program": "dft", "energy_above_hull_meV_per_atom": 0, "magnetic_order": "ferromagnetic", "kind_of_order_is_decided_in_this_method": false}, "notes_on_the_results": {"notes": ["In 10²¹ V/m², Vzz comes out as +1.15 (asymmetry 0.00) at Ce. That isn't given as a value, since the f shell may be partly filled, and this calculation can't be relied on for which of its orbitals are filled.", "Where the asymmetry is near 1, Vzz's sign and axis say little.", "The remaining notes are on the crystal's structure and ground state.", "The magnetic order is undecided, since the lowest states are too close to rank with confidence.", "The electrons with a U may settle in several states, and this is the lowest that a search found in this cell."]}, "run_times": {"this_property": ["r²SCAN+U single point with electric field gradients (46 atoms, 96 k-points, spin-polarised): 1.8 min on 16 vCPUs (AMD EPYC)."]}}